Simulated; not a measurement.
{"formula": "Nb4MoRu3", "space_group": "Pmmm", "property": "magnetic ground state among collinear orders", "method": {"name": "r²SCAN", "program": "dft", "known_error": "On metals with no moment on V to Ni or in an f shell in our tests, it told rightly whether a magnet has a net moment or is an antiferromagnet in 4 of 7, gave moments to 7 of 18 that have no magnetic order, and made weak magnets' moments several times too large. Its competing phases and elements may have used any of our builds. Put on one zero, their energies agreed within 0.13 meV per atom in nine of ten, but about one magnetic run in fifty ended in another state."}, "notes": ["The moments are spins alone, and a site's is that within a sphere whose radius is about 0.4 of its atom's shortest bond.", "A label such as Ru1 counts that element's sites, in the structure's order.", "The polarisation is averaged over about 0.1 eV."], "caution": "Some of these results are doubtful; see the notes after them.", "values": {"magnetic_order": "ferromagnetic", "kind_of_order_is_decided_in_this_method": false, "net_moment_μB_per_formula_unit": 0.23, "magnetisation_T": 0.021, "site_moments_μB": {"Ru1": 0.14, "Ru2": 0.05}, "spin_polarisation_at_fermi_level_percent": 10, "list_of_orders": [{"order": "spins opposed in all of the Ru1–Ru1 pairs at 4.46 Å", "energy_meV_per_magnetic_atom": -1.6}, {"order": "parallel spins", "energy_meV_per_magnetic_atom": 0}, {"order": "no moments", "energy_meV_per_magnetic_atom": 2.9}]}, "structure": {"cell": {"a": 3.209, "b": 4.469, "c": 8.919}, "sites": [["Nb", "1a", 0, 0, 0], ["Nb", "1c", 0, 0, 0.5], ["Nb", "2r", 0, 0.5, 0.246], ["Mo", "1f", 0.5, 0.5, 0], ["Ru", "1h", 0.5, 0.5, 0.5], ["Ru", "2s", 0.5, 0, 0.2574]], "relaxed_in": "r²SCAN", "starting_structure": "a calculated one from the Alexandria database"}, "ground_state": {"method": "r²SCAN", "program": "dft", "energy_above_hull_meV_per_atom": 37}, "notes_on_the_results": {"notes": ["By their coarse meshes of k-points, the list's energies can be several meV off.", "The magnetic order is undecided, since the lowest states are too close to rank with confidence. The values are for one of them. DFT often gives a metal weak moments that the real one lacks, so this one's may not be real.", "No state is clearly lower than this one, of those found from 14 collinear starts. The list's distances and energies, per magnetic atom, are from rougher runs with fewer k-points, on the structure relaxed from parallel spins. With the two compared states relaxed and with the full k-points, the best other state lies 0.9 meV per magnetic atom lower. That is so slight that parallel spins are shown by convention. The atoms that count as magnetic here are 1/3 of the Ru."]}}